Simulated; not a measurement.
{"formula": "C14H8Br2", "space_group": "P2_1", "property": "band gap", "method": {"name": "HSE06, without phonons or spin–orbit coupling, but for the values that name the coupling", "program": "dft", "known_error": ""}, "notes": ["HSE06's band edges were sought on its k-mesh, at points where the ground state's bands lie at or near their edges, and where its own levels pointed to a narrower gap. So a place that symmetry doesn't fix is usually taken from those bands, and is only rough.", "Coordinates of k are in the reciprocal axes of the conventional cell."], "structure": {"cell": {"a": 6.815, "b": 3.886, "c": 20.286, "beta": 94.3}, "sites": [["C", "2a", -0.0031, -0.0016, 0.2842], ["C", "2a", 0.0071, 0.0803, 0.2149], ["C", "2a", 0.0134, 0.2459, 0.0796], ["C", "2a", 0.0371, 0.3422, 0.5812], ["C", "2a", 0.1341, 0.7671, 0.3877], ["C", "2a", 0.1471, 0.8309, 0.8866], ["C", "2a", 0.1557, 0.7472, 0.8194], ["C", "2a", 0.1531, 0.8401, 0.3222], ["C", "2a", 0.1772, 0.5816, 0.6847], ["C", "2a", 0.1702, 0.0739, 0.1136], ["C", "2a", 0.1709, 0.995, 0.1797], ["C", "2a", 0.1899, 0.5, 0.6176], ["C", "2a", 0.327, 0.8264, 0.7862], ["C", "2a", 0.3375, 0.7457, 0.7214], ["H", "2a", 0.0195, 0.3101, 0.0279], ["H", "2a", 0.0491, 0.2783, 0.5297], ["H", "2a", 0.2707, 0.9632, 0.912], ["H", "2a", 0.2892, 0.7776, 0.3007], ["H", "2a", 0.2962, 0.8618, 0.2036], ["H", "2a", 0.3235, 0.5635, 0.5944], ["H", "2a", 0.4483, 0.9524, 0.8143], ["H", "2a", 0.4675, 0.8061, 0.6957], ["Br", "2a", 0.3488, 0.5653, 0.4393], ["Br", "2a", 0.3835, 0.9321, 0.0649]], "relaxed_in": "r²SCAN+rVV10", "starting_structure": "a measured one from the Crystallography Open Database"}, "values": {"band_gap_eV": 3.61, "gap_type": "indirect", "valence_top_at": "near k = (0, 0.38, 0)", "conduction_bottom_at": "zone-boundary point k = (0.5, 0.5, −0.5)", "least_direct_gap_eV": 3.68, "least_direct_gap_at": "zone-boundary point k = (0, 0.5, 0)", "band_gap_with_spin_orbit_eV": 3.6}, "ground_state": {"method": "r²SCAN+rVV10", "program": "dft", "energy_above_hull_meV_per_atom": 154, "band_gap_eV": 2.97, "magnetic_order": "none"}, "notes_on_the_results": {"notes": ["The gap with spin–orbit coupling is HSE06's, less the 0.01 eV that the coupling takes from the gap in r²SCAN on this structure."]}, "run_times": {"this_property": ["HSE06 single point with band energies (48 atoms, 18 k-points, bands at 7 k-points): 45 s on 16 vCPUs (AMD EPYC).", "r²SCAN single point (48 atoms, 18 k-points): 38 s on 4 vCPUs (AMD EPYC).", "r²SCAN single point (48 atoms, 80 k-points): 18 s on 16 vCPUs (AMD EPYC).", "r²SCAN single point with band energies, 3 runs (48 atoms, 18 k-points): from 13 s (bands at 15 k-points) to 21 s (bands at 55 k-points) on 16 vCPUs (AMD EPYC), summing to 49 s.", "r²SCAN+SOC single point with band energies (48 atoms, 18 k-points, with a search for the band edges over many further k-points): 2.1 min on 16 vCPUs (AMD EPYC).", "Together these used 66 vCPU-minutes.", "Of these, the runs added for a study of the band edges with spin–orbit coupling (methods run: r²SCAN, r²SCAN+SOC) used 54 vCPU-minutes.", "A calculation may also rest on runs that weren't added for it."]}}